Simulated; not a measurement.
{"formula": "Pt3B2", "space_group": "R-3c", "property": "relaxed structure and formation energy", "method": {"name": "r²SCAN", "program": "our DFT code", "known_error": "On alloys and other crystals with few anions or none in our tests, it missed measured formation enthalpies by 0.05 eV per atom and volumes by 1.5% on average. Its competing phases and elements may have used one too. Put on one zero, their energies agreed within 0.13 meV per atom in nine of ten, but about one magnetic run in fifty ended in another state."}, "notes": ["The values with spin–orbit coupling rest on a further run, with no atom moved. All the others leave it out. In our tests on six compounds, our DFT code and VASP differed by 0.01 eV per atom on average in the coupling's effect on the formation energy.", "The hull is built from a list of measured and predicted phases of these elements, in the same method. Most of those were relaxed by a learned potential and then loosely by DFT, which in a few left the potential's cell as it was.", "In our tests the cohesive energies of 22 transition metals missed by 0.4 eV per atom on average, and a compound carries its elements' errors in proportion.", "The states at the Fermi level are averaged over about 0.1 eV.", "The formation energy is relative to fcc Pt and α-rhombohedral B."], "values": {"formation_energy_eV_per_atom": -0.247, "energy_above_hull_meV_per_atom": 10, "cohesive_energy_eV_per_atom": 6.13, "band_gap_eV": 0.0, "states_at_fermi_level_per_eV_per_atom": 0.13, "unenhanced_sommerfeld_coefficient_mJ_per_K2_per_mol_of_atoms": 0.3, "density_g_per_cm3": 16.41, "volume_Å3_per_atom": 12.28, "magnetic_order": "none", "formation_energy_with_spin_orbit_eV_per_atom": -0.213, "band_gap_with_spin_orbit_eV": 0.0, "states_at_fermi_level_with_spin_orbit_per_eV_per_atom": 0.13, "dimensions_of_bonding": 3, "is_polar": false, "nearest_neighbours_Å": {"Pt–B": 2.16}, "neighbours": {"Pt": "4 B (2 at 2.16 and 2 at 2.27 Å) and 6 Pt (2 at 2.79 and 4 at 2.85 Å)", "B": "6 Pt (3 at 2.16 and 3 at 2.27 Å) and 1 B at 2.41 Å"}, "lowest_mixture_of_other_formulas": [{"formula": "Pt2B", "space_group": "Pnnm", "share_of_atoms": 0.9, "formation_energy_eV_per_atom": -0.285, "structure_is_by_analogy": true}, {"formula": "B", "share_of_atoms": 0.1}], "energy_above_that_mixture_meV_per_atom": 10}, "structure": {"cell": {"a": 5.91, "c": 12.185}, "sites": [["Pt", "18e", 0.3245, 0, 0.25], ["B", "12c", 0, 0, 0.1509]], "relaxed_in": "r²SCAN", "before_relaxation": {"source": "a calculated one from the Alexandria database", "space_group": "R-3c", "cell": {"a": 5.941, "c": 12.299}, "sites": [["Pt", "18e", 0.324, 0, 0.25], ["B", "12c", 0, 0, 0.1505]]}}, "notes_on_the_results": {"notes": ["DFT reaches this structure both by itself and after a learned potential has taken the relaxation's first steps. No distortion of lower symmetry was looked for, except any that an order of spins or orbitals brings, so the crystal may be unstable against one.", "Another structure of this formula, one from the Materials Project in space group P3m1, lies 114 meV per atom above the crystal.", "No lower state came from starting with parallel spins."]}, "run_times": {"relaxation_and_ground_state": ["The learned potential PET-MAD, first guess at the structure, which DFT may not use (10 atoms): 13 s on 4 vCPUs (AMD EPYC).", "Our DFT code, r²SCAN single point, 6 runs (10 atoms): from 6 s (7×7×7 k-mesh, light settings) to 10 s (784 k-points) on 4 vCPUs (AMD EPYC), summing to 48 s.", "Our DFT code, r²SCAN relaxation (10 atoms, 7×7×7 k-mesh, 8 steps): 8 s on 16 vCPUs (AMD EPYC).", "Our DFT code, r²SCAN relaxation (10 atoms, 5×5×5 k-mesh, 5 steps): 7 s on 4 vCPUs (AMD EPYC).", "Our DFT code, r²SCAN single point with band energies (10 atoms, 500 k-points, bands at 247 k-points): 7 s on 16 vCPUs (AMD EPYC).", "Our DFT code, r²SCAN single point with density of states (10 atoms, 175 k-points, 1,400-point k-mesh for the density of states): 11 s on 4 vCPUs (AMD EPYC).", "Our DFT code, r²SCAN+SOC single point with density of states (10 atoms, 175 k-points, 1,400-point k-mesh for the density of states): 16 s on 16 vCPUs (AMD EPYC).", "Together these used 14 vCPU-minutes."]}}